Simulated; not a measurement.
{"formula": "Ni2Cu6Au", "space_group": "R-3m", "property": "Bader charges", "method": {"name": "r²SCAN, with Bader's analysis of the density", "program": "our DFT code", "known_error": "In our tests on over 100 crystals, our DFT code's and VASP's mean charges of an element differed by 0.01 e in the median, and by about 0.3 e at most, in perchlorates, where our DFT code's match a calculation with all the electrons."}, "notes": ["A Bader charge is not an oxidation state: in a salt it's usually smaller, and in an alloy it also counts how the atoms share the space.", "Our own script averages the atoms' charges, and gives any maximum of the density on a bond between two like atoms of a non-metal or metalloid to those atoms.", "Electrons between the atoms, as in an electride, count as an atom's unless the density has a maximum there.", "The values leave out spin–orbit coupling."], "structure": {"cell": {"a": 7.105, "c": 7.438}, "sites": [["Ni", "6c", 0, 0, 0.1575], ["Cu", "18f", 0.3298, 0, 0], ["Au", "3b", 0, 0, 0.5]], "relaxed_in": "r²SCAN", "starting_structure": "a calculated one from the Alexandria database"}, "values": {"mean_charges_e": {"Ni": 0.0, "Cu": 0.1, "Au": -0.57}, "mean_basin_volumes_Å3": {"Ni": 11.8, "Cu": 11.2, "Au": 17.4}}, "ground_state": {"method": "r²SCAN", "program": "our DFT code", "energy_above_hull_meV_per_atom": 120, "magnetic_order": "none"}, "run_times": {"this_property": ["Our DFT code, r²SCAN single point with Bader charges (9 atoms, 1,008 k-points): 63 s on 4 vCPUs (Intel Xeon)."]}}